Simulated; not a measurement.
{"formula": "CaClF", "space_group": "P4/nmm", "property": "dielectric response", "method": {"name": "r²SCAN perturbation theory, at 0 K", "program": "dft", "known_error": "In our tests against measurements, in r²SCAN, electronic permittivities of main-group and closed-shell compounds were typically 4% too high (65 crystals), and static ones under 20 were 4% off (85, mostly measured at room temperature)."}, "notes": ["The indices and the reflectance, at normal incidence, hold well below the gap and above the vibrations, and the polarisability is by Clausius and Mossotti's relation. A single permittivity is a mean over directions, and the single index and the reflectance follow from the mean electronic permittivity. The principal indices are listed lowest first, and the birefringence is their spread.", "Tensors have x along a and y in the plane of a and b, and a Born tensor is that of the atom at its site's listed position, with a row for each direction of the field.", "The listed frequencies are harmonic, at Γ and transverse, with each degenerate set given once. Stability away from Γ wasn't calculated.", "The remaining notes are on the crystal's structure and ground state.", "The gap of a halide in r²SCAN is typically 25 to 35% too narrow, by our tests."], "values": {"static_permittivity": 9.78, "electronic_permittivity": 2.89, "ionic_permittivity": 6.89, "refractive_index": 1.7, "principal_refractive_indices": [1.681, 1.71, 1.71], "birefringence": 0.029, "reflectance_below_the_gap": 0.067, "electronic_polarisability_Å3_per_formula_unit": 4.74, "static_permittivity_tensor": [[9.65, 0, 0], [0, 9.65, 0], [0, 0, 10.1]], "electronic_permittivity_tensor": [[2.92, 0, 0], [0, 2.92, 0], [0, 0, 2.82]], "born_charges_e": [{"site": "Ca", "mean": 2.51, "tensor": [[2.52, 0, 0], [0, 2.52, 0], [0, 0, 2.5]]}, {"site": "Cl", "mean": -1.17, "tensor": [[-1.26, 0, 0], [0, -1.26, 0], [0, 0, -1.0]]}, {"site": "F", "mean": -1.34, "tensor": [[-1.26, 0, 0], [0, -1.26, 0], [0, 0, -1.49]]}], "infrared_active_frequencies_cm-1": [145, 156, 252, 349], "permittivity_that_each_adds": [2.39, 2.02, 2.09, 0.39], "other_optical_frequencies_cm-1": [150, 187, 188, 257, 268, 339], "highest_polar_longitudinal_frequency_cm-1": 440}, "measured": ["The measured refractive index is 1.635, for light polarised along c, on a natural crystal (quoted by Mindat).", "The measured refractive index is 1.668, for light polarised in the basal plane, on a natural crystal (quoted by Mindat).", "An index that is measured with visible or near-infrared light lies above its long-wavelength limit, and the more so the nearer the light is to the gap.", "Measured: refractive index 1.635 (rorisite, at 589 nm, along c)."], "structure": {"origin_choice": 2, "cell": {"a": 3.867, "c": 6.871}, "sites": [["Ca", "2c", 0.25, 0.25, 0.1932], ["Cl", "2c", 0.25, 0.25, 0.6465], ["F", "2a", 0.75, 0.25, 0]], "relaxed_in": "r²SCAN", "starting_structure": "a measured one from the Crystallography Open Database"}, "ground_state": {"method": "r²SCAN", "program": "dft", "energy_above_hull_meV_per_atom": 0, "magnetic_order": "none"}, "notes_on_the_results": {"notes": ["Of the 6.89 that the ions add to the mean permittivity, 2.39 comes from the vibration at 145 cm⁻¹ (kinetic energy 62% Cl, 27% Ca and 10% F), 2.09 from that at 252 cm⁻¹ (69% F and 30% Ca) and 2.02 from that at 156 cm⁻¹ (53% Cl and 47% Ca). The polar vibrations' mean frequency, weighted by what each adds and taken over inverse squares, is 172 cm⁻¹.", "The lowest optical vibration's kinetic energy is 62% Cl, 27% Ca and 10% F, and the highest one's 80% F and 11% Ca.", "The structure's symmetry forbids piezoelectricity."]}, "run_times": {"this_property": ["r²SCAN DFPT Γ-point phonons, permittivity and Born charges with their ground state (6 atoms, 100 k-points, further k-points of its own for the field's response): 21 s on 4 vCPUs (Intel Xeon 6975P-C)."]}}